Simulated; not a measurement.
{"material": "amorphous Al₀.₉Mg₀.₁O₁.₄₅ on monolayer MoSe₂", "family": "amorphous insulators on monolayer channels", "design": {"channel": "MoSe2", "host": "Al", "guest": "Mg", "share": 0.1, "nitrogen": 0}, "what": "one cell of amorphous Al₀.₉Mg₀.₁O₁.₄₅", "formula": "Al46Mg5O74", "method": "Quenched from the melt with the learned potential PET-MAD, which also gave the vibrations, and relaxed with its cell in r²SCAN (our DFT code). The gap with vibrations is from one snapshot, so its difference from the gap at rest is noisy. A gap is at Γ. It passes over one filled level for every 20 anions, and up to as many empty ones that are spread over fewer than ten atoms. Our DFT code is version 0.2.0, and VASP is version 6.6.1, in our patched build r10. PET-MAD gives forces in two ways, as the gradient of its energy and by a quicker direct prediction, which needn't agree with it. This cell was quenched with the gradient, and the glasses in the method's own check against measurements with the direct forces. The optical permittivity is from r²SCAN in VASP.", "check_against_measurements": {"summary": "This method failed its check, against 20 barriers for holes by photoemission on MoS₂ and WS₂ of one or more layers. A change of insulator was 1.31 eV off (root mean square), where 0.5 was allowed and predicting no change gives 1.28. The values were 1.0 eV off, and the worst, one each of TiO₂ and ZnO, 2.5 eV. Three changes of channel on silica were 0.95 eV off, against 0.57. Six conduction edges by internal photoemission were from 0.4 eV too low to 1.4 eV too high. These figures are from before hydrogen was tethered to the anions in the melt. The channel's gap, which the barrier for electrons subtracts, is unchecked, as are the density, the permittivity and the bonds.", "properties": {}}, "caveats": ["By our own rule, a cell is partly crystallised if its cations' strongest Bragg peak is over half a perfect crystal's. Glassy ones have 0.15 to 0.4 of it, and some lie between.", "The hybrid's gaps of these glasses can miss those of real films by about 2 eV either way. Silica's is 9.9 eV against a measured 8.9 (Afanas'ev and Stesmans, 2000)."], "quench_ps": 14.7, "partly_crystallised": false, "density_g_cm3": 2.973, "optical_permittivity_zz": 2.697, "gap_ev": {"r2scan": 4.445, "hse06": 5.512, "dielectric_dependent_pbe0": 7.475, "dielectric_dependent_pbe0_with_vibrations": 7.242}, "cations": {"Al": {"anions_around": 4.348, "median_bond_angstrom": 1.783}, "Mg": {"anions_around": 4.6, "median_bond_angstrom": 2.059}}, "largest_force_left_ev_angstrom": 0.025, "structure_from_learned_potential": {"lattice_angstrom": [[11.242, 0.0, 0.0], [0.0, 11.242, 0.0], [0.0, 0.0, 11.242]], "sites_fractional": [["O", 0.444, 0.0495, 0.3318], ["O", 0.1803, 0.9328, 0.128], ["O", 0.9929, 0.0395, 0.9898], ["O", 0.3286, 0.3425, 0.1811], ["Al", 0.3391, 0.1273, 0.8783], ["Al", 0.965, 0.042, 0.3467], ["Al", 0.9147, 0.7764, 0.3308], ["Al", 0.7899, 0.7353, 0.0842], ["O", 0.9714, 0.5234, 0.1525], ["O", 0.9688, 0.5164, 0.6732], ["Al", 0.0116, 0.1882, 0.6479], ["Al", 0.4465, 0.961, 0.655], ["Al", 0.573, 0.8908, 0.0885], ["O", 0.8513, 0.8788, 0.066], ["O", 0.8109, 0.9668, 0.8203], ["O", 0.0688, 0.1713, 0.8003], ["O", 0.6975, 0.3027, 0.4786], ["Al", 0.5993, 0.7568, 0.7613], ["Al", 0.0733, 0.7086, 0.6072], ["Al", 0.8767, 0.5507, 0.2798], ["O", 0.2757, 0.471, 0.3491], ["Al", 0.9254, 0.4617, 0.0029], ["Al", 0.571, 0.5806, 0.2914], ["Al", 0.8051, 0.997, 0.9712], ["O", 0.4769, 0.8685, 0.4923], ["Al", 0.2467, 0.3145, 0.3185], ["Al", 0.7559, 0.5671, 0.8695], ["Al", 0.3255, 0.5067, 0.2003], ["O", 0.5993, 0.9279, 0.2395], ["O", 0.6906, 0.0708, 0.4101], ["O", 0.8615, 0.2265, 0.6575], ["O", 0.0571, 0.898, 0.8033], ["O", 0.2387, 0.23, 0.9622], ["Al", 0.3564, 0.7236, 0.7998], ["O", 0.4754, 0.5483, 0.1715], ["Mg", 0.7024, 0.3338, 0.1723], ["O", 0.9175, 0.4277, 0.3891], ["O", 0.0317, 0.0374, 0.6075], ["Al", 0.3345, 0.417, 0.7833], ["Mg", 0.9231, 0.9248, 0.6906], ["O", 0.5933, 0.9062, 0.708], ["O", 0.9578, 0.0589, 0.1937], ["O", 0.3142, 0.2393, 0.4439], ["Al", 0.5018, 0.2016, 0.7131], ["Al", 0.0101, 0.9151, 0.1047], ["Al", 0.0739, 0.5263, 0.7825], ["Al", 0.2594, 0.2881, 0.5896], ["O", 0.1051, 0.2745, 0.2897], ["Al", 0.6141, 0.1606, 0.0218], ["O", 0.7798, 0.0179, 0.5984], ["O", 0.1724, 0.4055, 0.8038], ["O", 0.3001, 0.0103, 0.5503], ["O", 0.224, 0.5927, 0.1285], ["O", 0.1102, 0.2781, 0.5755], ["O", 0.7073, 0.7836, 0.5012], ["O", 0.8199, 0.699, 0.2318], ["O", 0.3641, 0.6558, 0.5068], ["O", 0.6405, 0.0015, 0.0006], ["Al", 0.2882, 0.8949, 0.0206], ["O", 0.8773, 0.9156, 0.3916], ["Al", 0.7034, 0.4506, 0.4511], ["Al", 0.5956, 0.0767, 0.2887], ["Al", 0.114, 0.2902, 0.8951], ["O", 0.2438, 0.008, 0.9135], ["O", 0.7478, 0.6905, 0.7673], ["O", 0.6376, 0.7516, 0.0673], ["O", 0.9978, 0.3084, 0.9983], ["Al", 0.7418, 0.9346, 0.4704], ["O", 0.4928, 0.7512, 0.8728], ["O", 0.1596, 0.8215, 0.5405], ["O", 0.4364, 0.0611, 0.7795], ["O", 0.3967, 0.4067, 0.9393], ["O", 0.789, 0.546, 0.5419], ["O", 0.6475, 0.1656, 0.7746], ["Al", 0.5518, 0.7214, 0.4892], ["O", 0.1258, 0.674, 0.754], ["O", 0.5329, 0.7267, 0.3291], ["O", 0.4499, 0.1697, 0.9916], ["Al", 0.9558, 0.5212, 0.5154], ["Al", 0.0829, 0.6172, 0.0778], ["O", 0.9261, 0.7639, 0.6151], ["O", 0.9401, 0.6421, 0.4009], ["Al", 0.7861, 0.6879, 0.6083], ["O", 0.0475, 0.542, 0.9378], ["O", 0.9121, 0.1714, 0.4184], ["O", 0.5162, 0.3671, 0.7437], ["O", 0.2617, 0.7741, 0.9186], ["Mg", 0.5141, 0.6447, 0.0133], ["Al", 0.1755, 0.8923, 0.2789], ["Al", 0.1483, 0.9784, 0.5299], ["O", 0.3636, 0.5715, 0.7668], ["Al", 0.0923, 0.0317, 0.8714], ["Al", 0.6952, 0.0215, 0.7335], ["Al", 0.9577, 0.2924, 0.3225], ["Al", 0.1099, 0.773, 0.8755], ["O", 0.1167, 0.5807, 0.5218], ["O", 0.7971, 0.1568, 0.9906], ["O", 0.3308, 0.2484, 0.7316], ["Al", 0.3215, 0.8084, 0.5176], ["Al", 0.4608, 0.8772, 0.3169], ["O", 0.8688, 0.2868, 0.1909], ["O", 0.5003, 0.1171, 0.5776], ["Al", 0.3934, 0.1059, 0.4647], ["O", 0.6317, 0.3197, 0.9985], ["O", 0.3563, 0.8277, 0.6807], ["O", 0.5642, 0.5318, 0.4461], ["Mg", 0.4704, 0.5282, 0.6202], ["O", 0.1165, 0.0037, 0.378], ["Al", 0.9292, 0.1804, 0.0837], ["Al", 0.2619, 0.5402, 0.4886], ["O", 0.4189, 0.8752, 0.1], ["O", 0.7132, 0.4896, 0.2806], ["O", 0.0488, 0.7634, 0.0201], ["Al", 0.7812, 0.1777, 0.5179], ["O", 0.6168, 0.1832, 0.1815], ["O", 0.3049, 0.8412, 0.3475], ["Al", 0.3594, 0.2912, 0.0393], ["Al", 0.5502, 0.4032, 0.8966], ["Mg", 0.7929, 0.2614, 0.8222], ["O", 0.8292, 0.4264, 0.8755], ["O", 0.5674, 0.6685, 0.6368], ["O", 0.8278, 0.6097, 0.0003], ["O", 0.0363, 0.8221, 0.2462], ["O", 0.3181, 0.433, 0.5937], ["O", 0.6069, 0.5442, 0.9039]]}, "structure_after_r2scan": {"lattice_angstrom": [[11.573, 0.176, -0.093], [0.176, 11.191, 0.151], [-0.093, 0.151, 10.987]], "sites_fractional": [["O", 0.4397, 0.0563, 0.3236], ["O", 0.181, 0.9257, 0.1249], ["O", 0.0049, 0.0377, 0.986], ["O", 0.3269, 0.345, 0.1827], ["Al", 0.3415, 0.1313, 0.8735], ["Al", 0.968, 0.0428, 0.3466], ["Al", 0.9198, 0.777, 0.3298], ["Al", 0.7894, 0.7368, 0.0832], ["O", 0.9704, 0.5232, 0.1621], ["O", 0.9568, 0.5221, 0.6812], ["Al", 0.0158, 0.1926, 0.6465], ["Al", 0.4467, 0.9634, 0.6534], ["Al", 0.5735, 0.8927, 0.0918], ["O", 0.8541, 0.8785, 0.0672], ["O", 0.8072, 0.9545, 0.8231], ["O", 0.082, 0.174, 0.797], ["O", 0.703, 0.3002, 0.4824], ["Al", 0.5989, 0.7513, 0.7569], ["Al", 0.0749, 0.7121, 0.607], ["Al", 0.8712, 0.5533, 0.2856], ["O", 0.2621, 0.4728, 0.3476], ["Al", 0.9257, 0.4483, 0.0157], ["Al", 0.5628, 0.5765, 0.3], ["Al", 0.7968, 0.9959, 0.9726], ["O", 0.4716, 0.8757, 0.4896], ["Al", 0.2364, 0.3183, 0.3142], ["Al", 0.7547, 0.5589, 0.8744], ["Al", 0.3222, 0.5089, 0.2001], ["O", 0.5969, 0.9299, 0.2447], ["O", 0.693, 0.0722, 0.4105], ["O", 0.8688, 0.2252, 0.6605], ["O", 0.0706, 0.9024, 0.8003], ["O", 0.2426, 0.2298, 0.9658], ["Al", 0.3625, 0.7243, 0.8016], ["O", 0.4681, 0.5528, 0.1755], ["Mg", 0.7045, 0.3323, 0.1673], ["O", 0.9192, 0.4265, 0.3915], ["O", 0.0336, 0.0418, 0.6037], ["Al", 0.3293, 0.4215, 0.7769], ["Mg", 0.9289, 0.9299, 0.6971], ["O", 0.5948, 0.9042, 0.7021], ["O", 0.9585, 0.0571, 0.1908], ["O", 0.3044, 0.2416, 0.4429], ["Al", 0.5057, 0.1988, 0.7082], ["Al", 0.012, 0.911, 0.0989], ["Al", 0.0665, 0.5283, 0.7885], ["Al", 0.2533, 0.287, 0.5913], ["O", 0.101, 0.2753, 0.2817], ["Al", 0.6025, 0.1611, 0.0253], ["O", 0.79, 0.0184, 0.5998], ["O", 0.1721, 0.4115, 0.8052], ["O", 0.2961, 0.0155, 0.55], ["O", 0.2178, 0.5902, 0.1226], ["O", 0.1068, 0.2874, 0.5727], ["O", 0.7172, 0.7914, 0.508], ["O", 0.8225, 0.7041, 0.2346], ["O", 0.346, 0.6507, 0.5057], ["O", 0.6394, 0.0051, 0.0036], ["Al", 0.2933, 0.8941, 0.0244], ["O", 0.8843, 0.9168, 0.3907], ["Al", 0.6983, 0.4488, 0.4566], ["Al", 0.5908, 0.0786, 0.2945], ["Al", 0.1199, 0.2909, 0.8955], ["O", 0.2542, 0.0093, 0.9121], ["O", 0.7438, 0.6826, 0.7643], ["O", 0.6397, 0.7549, 0.068], ["O", 0.0062, 0.301, 0.9978], ["Al", 0.7549, 0.9388, 0.4688], ["O", 0.4966, 0.7509, 0.8725], ["O", 0.1631, 0.8215, 0.5415], ["O", 0.4434, 0.0611, 0.7817], ["O", 0.397, 0.4061, 0.9366], ["O", 0.7845, 0.5468, 0.5393], ["O", 0.6515, 0.1605, 0.7624], ["Al", 0.5698, 0.75, 0.4911], ["O", 0.1234, 0.6713, 0.7588], ["O", 0.5358, 0.7267, 0.3356], ["O", 0.4477, 0.1682, 0.9955], ["Al", 0.9556, 0.5164, 0.5199], ["Al", 0.0758, 0.6121, 0.0806], ["O", 0.9313, 0.7692, 0.6209], ["O", 0.9369, 0.6431, 0.4097], ["Al", 0.8028, 0.6844, 0.6123], ["O", 0.0372, 0.534, 0.9444], ["O", 0.9117, 0.1734, 0.4124], ["O", 0.5109, 0.3613, 0.7373], ["O", 0.2687, 0.7741, 0.9214], ["Mg", 0.5238, 0.6426, 0.0163], ["Al", 0.1732, 0.8893, 0.2798], ["Al", 0.1504, 0.9798, 0.532], ["O", 0.3666, 0.5742, 0.7644], ["Al", 0.1051, 0.0332, 0.8715], ["Al", 0.6968, 0.0141, 0.7288], ["Al", 0.958, 0.2964, 0.315], ["Al", 0.12, 0.7736, 0.8768], ["O", 0.109, 0.5763, 0.5304], ["O", 0.8054, 0.1523, 0.9857], ["O", 0.3265, 0.2461, 0.7358], ["Al", 0.3231, 0.8051, 0.5168], ["Al", 0.453, 0.8816, 0.3046], ["O", 0.871, 0.2961, 0.1766], ["O", 0.4924, 0.1167, 0.5712], ["Al", 0.3851, 0.1073, 0.4586], ["O", 0.6294, 0.3126, 0.9878], ["O", 0.3597, 0.8307, 0.6801], ["O", 0.5542, 0.508, 0.4463], ["Mg", 0.4613, 0.5358, 0.604], ["O", 0.1159, 0.0027, 0.3757], ["Al", 0.9356, 0.175, 0.075], ["Al", 0.249, 0.5392, 0.4895], ["O", 0.4221, 0.8779, 0.1133], ["O", 0.711, 0.4952, 0.2834], ["O", 0.049, 0.761, 0.0163], ["Al", 0.7898, 0.1774, 0.5204], ["O", 0.6166, 0.1865, 0.1847], ["O", 0.3054, 0.8441, 0.3457], ["Al", 0.3587, 0.2917, 0.0404], ["Al", 0.5441, 0.4035, 0.8888], ["Mg", 0.7894, 0.2576, 0.8232], ["O", 0.8275, 0.4179, 0.8872], ["O", 0.5578, 0.6724, 0.6287], ["O", 0.8216, 0.6069, 0.0058], ["O", 0.0401, 0.8183, 0.2474], ["O", 0.3103, 0.4311, 0.5977], ["O", 0.6078, 0.5396, 0.9029]]}, "run_times": ["r²SCAN and HSE06 on the channel in our DFT code, 2 runs (3 to 12 atoms): 10 to 58 s each on 16 vCPUs (AMD EPYC).", "melt and quench of the film with PET-MAD, 16 runs (159 atoms): 2,422 to 4,992 s each on 4 vCPUs (AMD EPYC).", "relaxation of the sheet on the film with PET-MAD and D3, 16 runs (195 atoms): 284 to 959 s each on 4 vCPUs (AMD EPYC, Intel Xeon).", "r²SCAN+rVV10 relaxation of the stack in our DFT code, 16 runs (195 atoms): 62 to 202 s each on 16 vCPUs (AMD EPYC, Intel Xeon).", "melt, quench and vibrations of the glass with PET-MAD, on its energy's gradient, 6 runs (125 atoms): 2,507 to 2,859 s each on 4 vCPUs (Intel Xeon).", "r²SCAN relaxation of the glass in our DFT code, 6 runs (125 atoms): 58 to 301 s each on 16 vCPUs (AMD EPYC, Intel Xeon).", "levels of the glass in our DFT code, once with HSE06 and twice with dielectric-dependent PBE0, 6 runs (125 atoms): 125 to 426 s each on 16 vCPUs (AMD EPYC, Intel Xeon)."]}